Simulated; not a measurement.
{"formula": "CaZnOS", "space_group": "P6_3mc", "property": "an insulator's gap by self-consistent GW, the same whatever the starting functional", "method": {"name": "QSGW, starting from the crystal as relaxed in r²SCAN", "program": "VASP 6.6.1; our DFT code", "as_run": ["QSGW, by VASP on top of our DFT code's G₀W₀, on the structure that r²SCAN relaxed in our DFT code, without spin–orbit coupling or phonons. Starting from HSE06, the levels and orbitals are iterated in both G and the screening."], "by_quantity": ["band gap, least direct gap: QSGW"], "in_general": "Quasiparticle self-consistent GW iterates the levels and orbitals until they reproduce themselves, so it doesn't depend on the starting functional. Its screening lacks the attraction between electrons and holes and is too weak, so its gaps were 0.55 eV wider than measured ones on average over 154 crystals (Großmann and colleagues, 2025). Spin–orbit coupling and phonons, which both narrow gaps, are left out. Our DFT code calculates the first step and VASP the further cycles. Our own scripts extrapolate the first step in plane waves and k-points, add the cycles' change, corrected for their coarse mesh, and interpolate onto denser bands."}, "notes": ["QSGW, by VASP on top of our DFT code's G₀W₀, on the structure that r²SCAN relaxed in our DFT code, without spin–orbit coupling or phonons. Starting from HSE06, the levels and orbitals are iterated in both G and the screening."], "structure": {"cell": {"a": 3.75, "c": 11.333}, "sites": [["Ca", "2b", "1/3", "2/3", 0], ["Zn", "2a", 0, 0, 0.229], ["O", "2a", 0, 0, 0.0616], ["S", "2b", "1/3", "2/3", 0.3107]], "relaxed_in": "r²SCAN", "starting_structure": "a calculated one from the Materials Project"}, "values": {"band_gap_by_QSGW_in_eV": 5.3, "least_direct_gap_by_QSGW_in_eV": 5.3}, "notes_on_the_results": {"notes": ["Band gap by QSGW: 5.30 eV, direct, at Γ.", "Between the two edge states HSE06 gives a gap of 4.04 eV, one step of GW from it gives 4.81 and QSGW gives 5.30."], "on_the_method": {"caveats": ["The numerical error is about ±0.11 eV, its largest part from the cycles' k-mesh."], "uncertainty_of_the_calculation": {"band gap": "0.11 eV"}}}, "run_times": {"this_calculation": ["Our DFT code, G₀W₀@HSE06 quasiparticle energies with their ground state, 2 runs (8 atoms, 347 bands, 100 eV screening cutoff): 79 s (32 k-points) and 1.8 min (50 k-points) on 4 vCPUs (Intel Xeon).", "Our DFT code, G₀W₀@r²SCAN quasiparticle energies with their ground state, 4 runs (8 atoms, 4 k-points): from 9 s (347 bands, 100 eV screening cutoff) to 40 s (1,356 bands, 260 eV screening cutoff) on 4 vCPUs (Intel Xeon), summing to 83 s.", "Our DFT code, r²SCAN single point with band energies (8 atoms, 72 k-points, bands at 12 k-points): 6 s on 4 vCPUs (AMD EPYC)."]}}